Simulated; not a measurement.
{"formula": "C2H7I3N2O2", "space_group": "P2_1/c", "property": "electric field gradients and quadrupole couplings", "method": {"name": "r²SCAN+rVV10", "program": "dft", "known_error": "In our tests on 74 crystals, 83 quadrupole couplings of various elements lay typically 10% from the measured ones, and within 25% four times in five, though small ones can be far off."}, "notes": ["The gradients are for atoms at rest. Vzz is the tensor's principal value of largest size. A coupling is the size of eQVzz/h, for the isotope's tabulated quadrupole moment Q (Stone, IAEA, INDC(NDS)-0833, 2021). A site's number counts its element's sites in the structure's order.", "Spin–orbit coupling is left out, which can move the gradients at and beside I. In our tests it moved some heavy elements' by next to nothing, and Bi's in Bi₂Se₃ by over half.", "Our tests had no ²H, and no ¹⁴N in a molecule. Where water or a CH₃, NH₃ or NH₄ group turns, a measured coupling is an average, and can be far smaller.", "The remaining notes are on the crystal's structure and ground state.", "With spin–orbit coupling a gap in r²SCAN+rVV10 is usually too narrow, so it needn't be nearer the real one than the gap without."], "caution": "The crystal's structure or ground state is in some doubt; see the notes after the results.", "values": {"sites": {"C1": {"Vzz_1e21_V_per_m2": 4.37, "asymmetry": 0.64}, "C2": {"Vzz_1e21_V_per_m2": 4.2, "asymmetry": 0.7}, "H1": {"Vzz_1e21_V_per_m2": 2.56, "asymmetry": 0.08, "isotope": "2H", "quadrupole_coupling_size_MHz": 0.177, "highest_NQR_line_MHz": 0.136}, "H2": {"Vzz_1e21_V_per_m2": 2.73, "asymmetry": 0.19, "isotope": "2H", "quadrupole_coupling_size_MHz": 0.189, "highest_NQR_line_MHz": 0.15}, "H3": {"Vzz_1e21_V_per_m2": 2.51, "asymmetry": 0.08, "isotope": "2H", "quadrupole_coupling_size_MHz": 0.173, "highest_NQR_line_MHz": 0.133}, "H4": {"Vzz_1e21_V_per_m2": 2.8, "asymmetry": 0.0, "isotope": "2H", "quadrupole_coupling_size_MHz": 0.194, "highest_NQR_line_MHz": 0.145}, "H5": {"Vzz_1e21_V_per_m2": 2.72, "asymmetry": 0.01, "isotope": "2H", "quadrupole_coupling_size_MHz": 0.188, "highest_NQR_line_MHz": 0.141}, "H6": {"Vzz_1e21_V_per_m2": 3.14, "asymmetry": 0.03, "isotope": "2H", "quadrupole_coupling_size_MHz": 0.217, "highest_NQR_line_MHz": 0.164}, "H7": {"Vzz_1e21_V_per_m2": 3.17, "asymmetry": 0.0, "isotope": "2H", "quadrupole_coupling_size_MHz": 0.219, "highest_NQR_line_MHz": 0.164}, "O1": {"Vzz_1e21_V_per_m2": -14.6, "asymmetry": 0.15, "isotope": "17O", "quadrupole_coupling_size_MHz": 9.05, "highest_NQR_line_MHz": 2.7}, "O2": {"Vzz_1e21_V_per_m2": -15.4, "asymmetry": 0.01, "isotope": "17O", "quadrupole_coupling_size_MHz": 9.53, "highest_NQR_line_MHz": 2.86}, "N1": {"Vzz_1e21_V_per_m2": -4.69, "asymmetry": 0.39, "isotope": "14N", "quadrupole_coupling_size_MHz": 2.32, "highest_NQR_line_MHz": 1.96}, "N2": {"Vzz_1e21_V_per_m2": 0.66, "asymmetry": 0.77, "isotope": "14N", "quadrupole_coupling_size_MHz": 0.325, "highest_NQR_line_MHz": 0.306}, "I1": {"Vzz_1e21_V_per_m2": 140, "asymmetry": 0.03, "Vzz_axis": "towards a neighbouring I", "isotope": "127I", "quadrupole_coupling_size_MHz": 2331, "highest_NQR_line_MHz": 699}, "I2": {"Vzz_1e21_V_per_m2": 76.9, "asymmetry": 0.07, "Vzz_axis": "towards a neighbouring I", "isotope": "127I", "quadrupole_coupling_size_MHz": 1279, "highest_NQR_line_MHz": 383}, "I3": {"Vzz_1e21_V_per_m2": 66.5, "asymmetry": 0.06, "Vzz_axis": "towards a neighbouring I", "isotope": "127I", "quadrupole_coupling_size_MHz": 1106, "highest_NQR_line_MHz": 332}}}, "structure": {"cell": {"a": 9.731, "b": 8.828, "c": 12.433, "beta": 111.39}, "sites": [["C", "4e", 0.0245, 0.2304, 0.0012], ["C", "4e", 0.28, 0.2051, 0.0267], ["H", "4e", 0.041, 0.1469, 0.501], ["H", "4e", 0.1335, 0.0289, 0.0155], ["H", "4e", 0.2826, 0.1706, 0.5242], ["H", "4e", 0.2828, 0.731, 0.5339], ["H", "4e", 0.3977, 0.5857, 0.5457], ["H", "4e", 0.403, 0.7346, 0.4642], ["H", "4e", 0.4653, 0.7456, 0.1065], ["O", "4e", 0.0942, 0.6728, 0.5103], ["O", "4e", 0.3874, 0.1265, 0.0388], ["N", "4e", 0.1458, 0.1449, 0.015], ["N", "4e", 0.387, 0.702, 0.5379], ["I", "4e", 0.0756, 0.5096, 0.7867], ["I", "4e", 0.2353, 0.5073, 0.2365], ["I", "4e", 0.3898, 0.5229, 0.8089]], "relaxed_in": "r²SCAN+rVV10", "starting_structure": "a measured one from the Crystallography Open Database"}, "ground_state": {"method": "r²SCAN+rVV10", "program": "dft", "energy_above_hull_meV_per_atom": 97, "magnetic_order": "none"}, "notes_on_the_results": {"notes": ["By Löwdin's projections, I1's p orbital along the axis of Vzz holds 1.09 electrons, and the two across it 1.98 each on average; I2's p orbital along the axis of Vzz holds 1.42 electrons, and the two across it 1.96 each on average; I3's p orbital along the axis of Vzz holds 1.48 electrons, and the two across it 1.95 each on average. These counts move charge from anions to cations, so they compare only between sites with like neighbours, and to about 0.03 electron. In our tests such counts followed large changes of a gradient, but not always those of about 10%.", "The remaining notes are on the crystal's structure and ground state.", "The ground state's band edges weren't searched for again with spin–orbit coupling, so its gap with that may be too wide.", "In our tests on crystals of molecules, so narrow a gap in r²SCAN+rVV10 was typically 25 to 40% narrower than HSE06's, which may itself be too narrow."]}, "run_times": {"this_property": ["r²SCAN+rVV10 single point with electric field gradients (64 atoms, 36 k-points): 31 s on 16 vCPUs (Intel Xeon).", "r²SCAN+rVV10 single point (64 atoms, 36 k-points): 70 s on 16 vCPUs (Intel Xeon).", "Together these used 27 vCPU-minutes."]}}